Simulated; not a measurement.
{"formula": "ZnCr4Se8", "space_group": "F-43m", "property": "electric field gradients and quadrupole couplings", "method": {"name": "r²SCAN", "program": "dft", "known_error": "In our tests on 74 crystals, none a known magnet or with a U, 83 quadrupole couplings lay typically 10% from the measured ones, but small ones can be far off, and in four salts with nearly degenerate d orbitals Fe's Mössbauer splittings were mostly 1.6 to 3 times too large."}, "notes": ["The gradients are for atoms at rest. Vzz is the tensor's principal value of largest size. A coupling is the size of eQVzz/h, for the isotope's tabulated quadrupole moment Q (Stone, IAEA, INDC(NDS)-0833, 2021). A site's number counts its element's sites in the structure's order.", "The gradients are those of the magnetic state, whose order, uneven filling of the orbitals or slight distortion can give a site a gradient or an asymmetry that the structure's symmetry forbids. Where it makes a site's atoms differ, the largest is given. An NQR line leaves out the hyperfine field of that order, which would split it.", "The remaining notes are on the crystal's structure and ground state.", "Without a U, r²SCAN can turn an insulating sulfide or selenide with moments into a metal, as r²SCAN did GaV₄S₈ in our tests, though most such metals had no gap in HSE06 either.", "r²SCAN can give a metal moments that are too large, or that the real one lacks, and can choose the wrong order."], "caution": "Some of these results are doubtful; see the notes after them.", "values": {"sites": {"Zn": {"Vzz_1e21_V_per_m2": 0.0}, "Cr": {"Vzz_1e21_V_per_m2": 0.67, "asymmetry": 0.0, "Vzz_axis": "along ⟨111⟩", "isotope": "53Cr", "quadrupole_coupling_size_MHz": 2.43, "highest_NQR_line_MHz": 1.22}, "Se1": {"Vzz_1e21_V_per_m2": 2.59, "asymmetry": 0.0}, "Se2": {"Vzz_1e21_V_per_m2": -7.45, "asymmetry": 0.0}}}, "structure": {"cell": {"a": 10.33}, "sites": [["Zn", "4a", 0, 0, 0], ["Cr", "16e", 0.3821, 0.3821, 0.3821], ["Se", "16e", 0.1348, 0.1348, 0.1348], ["Se", "16e", 0.6223, 0.6223, 0.6223]], "relaxed_in": "r²SCAN", "starting_structure": "a calculated one from the Alexandria database"}, "ground_state": {"method": "r²SCAN", "program": "dft", "energy_above_hull_meV_per_atom": 22, "magnetic_order": "ferromagnetic"}, "notes_on_the_results": {"notes": ["Among the atoms of Cr, Vzz lies along 4 different directions.", "By Löwdin's projections, Cr's d orbitals hold 4.77 electrons, and dxy + dx²−y² − (dxz + dyz)/2 − dz² is −0.01, with z along the axis of Vzz. These counts move charge from anions to cations, so they compare only between sites with like neighbours, and to about 0.03 electron. A positive imbalance makes Vzz more positive, but uneven p orbitals, which aren't counted, often outweigh it.", "At Se1 and Se2, a coarser mesh of k-points may change the gradient by up to a quarter, or by 0.04 × 10²¹ V/m² where it is small."]}, "run_times": {"this_property": ["r²SCAN single point with electric field gradients (13 atoms, 9×9×9 k-mesh, spin-polarised): 34 s on 16 vCPUs (AMD EPYC).", "r²SCAN single point with electric field gradients (13 atoms, 7×7×7 k-mesh, spin-polarised): 81 s on 4 vCPUs (AMD EPYC).", "r²SCAN single point (13 atoms, 7×7×7 k-mesh, spin-polarised): 1.8 min on 4 vCPUs (AMD EPYC).", "Together these used 22 vCPU-minutes."]}}